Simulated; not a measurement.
{"material": "amorphous SiO₂/largely crystalline HfO₂ with an oxide layer of Mo", "family": "dipole layers between amorphous silica and largely crystalline hafnia", "design": {"dopant": "Mo", "codopant": null, "share": 50}, "added_cations_1e14_per_cm2": {"Mo": 7.26}, "method": "Learned potentials made this structure. NEP89 quenched the two films, and PET-MAD relaxed them, and then, with every mass set to 25 u, melted the middle of the stack at 5000 K, held it at 3200 K for 4.5 ps, cooled it to 1400 K in 9 ps and then to 100 K, and relaxed it. r²SCAN at 500 eV (PAW, Γ point, dipole correction) then relaxed it for up to 12 steps, towards 0.12 eV/Å. Atoms tagged 0 stayed where the potentials put them, and those tagged 2 moved as one body. The undoped stacks' and crystalline oxides' values were calculated beforehand in the DFT code, with the same PAW files. A threshold shift is the vacuum step of a blank, which is the same stack with a layer of HfO₂, less this stack's.", "check_against_measurements": "This method missed its check: for six elements, differences between mean shifts were 0.32 V off, where 0.25 was allowed and predicting no change gives 0.44. That supports a large change's direction, and not its size. The other quantities are unchecked. No measured shift was compared for Mo.", "limits": "There is no silicon channel, gate metal or fixed charge, and the layer was put at the interface by hand. The potentials have no explicit long-range electrostatics. PET-MAD's energies favour large dipoles more than r²SCAN's do, so it probably exaggerates differences between layers. The slab's free faces can set its gap. The melt's height is fixed by an assumed volume for each oxide, which the added thickness mostly repeats.", "note": "This is one small glass. Its step scatters from glass to glass by 0.6 to 1.2 V, depending on the layer, so only the mean of many is a prediction. A state's shares are as the DFT code divides it among the atoms, and another division would give other shares.", "zero_of_the_shifts": "The blank only adds HfO₂ to HfO₂, which should shift nothing, yet its vacuum step lies 0.26 ± 0.05 V from that of the stack with no layer, for an unknown cause. So the zero of these shifts is unsure by about that much, and those from the blank were mostly more negative than the measured ones. This layer's mean shift is negative from the blank and positive from the stack with no layer, so the calculation doesn't show which way it moves a threshold.", "threshold_shift_of_all_cells_V": {"mean": -0.252, "standard_error": 0.083, "cells": 124, "mean_from_the_stack_with_no_layer": 0.008}, "r2SCAN": {"vacuum_step_hafnia_less_silica_eV": -1.136, "slab_gap_eV": 2.893, "highest_filled_state_shares": {"Si": 0.0, "O": 0.96, "Hf": 0.04, "Mo": 0.0}, "lowest_empty_state_shares": {"Si": 0.0, "O": 0.4, "Hf": 0.01, "Mo": 0.59}, "threshold_shift_V": -0.236, "largest_force_left_eV_per_angstrom": 0.114, "dopants": {"Mo": {"effective_coordination_number": 3.75, "oxygen_bond_angstrom": 1.768, "share_of_its_oxygens_on_Si": 0.07, "share_of_its_oxygens_on_Hf": 0.5}}, "Si_O_Si_bridges": 47, "oxygens_on_one_Si": 2, "O_O_bonds": 0}, "structure_from_the_learned_potentials": {"cell_angstrom": [10.5, 10.5, 31.0], "elements": "Si Si Si O Si O Si O O O O Si Si Si Si O O Si O Si Si O O Si O Si O O Si O O Si O Si O Si Si O Si Si Si O O O O O O O O Si O O O O Si O O O O O O O O O O O O O O O O O O Hf Hf O O O O O O O O O Hf O O O O O O O O Hf O O O Hf O Hf O O Hf O Hf Hf Hf O O O Hf O O Hf Hf O O Hf O O Hf Hf O O O Hf Hf O O Hf Hf O Hf O O O O Hf Hf O O Hf O O Mo O O O O O O O O O O O Mo Mo Mo O O Mo O O O O Mo O O O Mo O Mo O O O", "tags": "10111100011101110101110110100110100001000111000001010100100100000101011121111211211122212221211122121122112222222211222211212111121121211212122111111111111111111111111111111111", "positions_angstrom": [[2.934, 6.49, 11.504], [4.583, 10.281, 6.274], [5.712, 5.978, 11.19], [8.927, 10.124, 12.195], [9.848, 8.792, 12.205], [8.305, 3.822, 10.23], [7.96, 3.932, 8.66], [3.571, 0.845, 5.516], [2.392, 4.998, 7.778], [7.015, 3.085, 13.459], [5.871, 6.855, 9.84], [8.504, 6.261, 11.966], [2.43, 1.911, 6.033], [2.151, 0.996, 11.489], [4.589, 3.247, 10.461], [2.98, 0.908, 10.088], [4.439, 0.126, 7.877], [1.853, 3.844, 11.419], [9.932, 1.533, 7.533], [9.42, 3.686, 11.381], [9.55, 0.853, 11.361], [4.427, 6.331, 12.084], [4.771, 2.489, 9.055], [2.173, 9.027, 13.046], [5.619, 4.435, 10.714], [3.667, 1.329, 8.679], [3.092, 6.46, 9.893], [2.744, 3.464, 5.605], [8.448, 7.494, 6.831], [9.067, 7.514, 12.793], [0.63, 0.617, 11.128], [3.612, 7.319, 6.561], [2.001, 5.298, 12.132], [7.721, 10.218, 6.093], [0.664, 5.128, 5.912], [2.115, 6.365, 8.61], [6.062, 6.389, 8.3], [9.279, 2.252, 12.104], [2.249, 4.91, 6.154], [8.604, 1.15, 8.386], [9.87, 1.815, 5.929], [3.074, 3.802, 10.363], [10.278, 8.492, 10.64], [8.752, 6.485, 10.362], [9.361, 3.34, 5.591], [0.924, 1.578, 5.464], [7.606, 2.42, 8.201], [9.434, 7.773, 8.109], [8.337, 8.736, 5.791], [9.898, 7.323, 9.578], [4.711, 6.505, 7.44], [1.322, 6.988, 20.066], [7.852, 10.403, 7.705], [3.249, 8.911, 17.131], [9.651, 4.77, 6.335], [9.295, 4.494, 7.908], [0.66, 6.376, 9.284], [6.132, 10.405, 5.748], [3.072, 6.178, 5.505], [9.24, 4.899, 12.43], [4.128, 8.732, 5.975], [7.008, 7.414, 7.525], [8.808, 6.131, 6.001], [6.715, 4.896, 8.289], [2.352, 7.602, 7.571], [2.084, 2.457, 12.241], [8.712, 0.802, 5.349], [2.401, 7.928, 11.902], [2.51, 1.845, 7.66], [8.869, 0.848, 9.912], [6.93, 6.161, 12.208], [0.403, 3.762, 10.719], [8.605, 1.7, 25.577], [3.193, 10.414, 21.52], [8.68, 10.388, 21.464], [4.432, 1.771, 21.952], [2.936, 1.734, 16.048], [8.575, 3.451, 23.623], [0.751, 8.622, 18.025], [6.666, 8.764, 18.459], [0.92, 8.686, 25.651], [9.034, 5.849, 19.395], [4.767, 10.5, 20.201], [1.954, 5.159, 21.641], [4.729, 5.189, 24.107], [8.608, 8.693, 25.587], [8.572, 10.44, 23.631], [9.576, 8.611, 22.108], [5.849, 3.442, 23.811], [3.359, 1.693, 25.589], [8.578, 6.951, 23.621], [1.963, 1.558, 21.4], [0.605, 6.945, 23.822], [3.06, 3.42, 21.493], [8.986, 5.122, 16.371], [7.171, 1.69, 21.378], [3.36, 8.684, 25.577], [7.319, 6.942, 25.203], [6.352, 1.182, 18.291], [9.985, 5.197, 24.108], [9.818, 5.257, 21.865], [6.857, 7.086, 20.542], [7.313, 3.446, 25.203], [3.326, 6.922, 23.629], [5.751, 5.322, 20.425], [8.105, 4.4, 18.152], [9.985, 8.692, 24.12], [3.319, 10.446, 23.632], [3.32, 3.433, 23.623], [3.358, 5.18, 25.583], [9.985, 1.694, 24.115], [0.918, 1.695, 25.645], [0.915, 5.195, 25.641], [7.316, 10.444, 25.211], [5.566, 8.665, 20.239], [7.039, 9.441, 21.293], [0.597, 3.444, 23.825], [2.07, 10.44, 25.22], [6.169, 8.69, 25.635], [0.598, 10.442, 23.837], [8.275, 3.368, 21.48], [2.994, 6.939, 21.553], [6.164, 5.193, 25.632], [8.889, 0.804, 19.422], [8.605, 5.201, 25.574], [0.504, 5.093, 20.104], [5.57, 1.877, 20.113], [0.737, 5.108, 17.986], [6.962, 3.635, 19.694], [2.068, 6.936, 25.214], [8.597, 6.9, 21.497], [9.598, 3.444, 19.843], [4.728, 1.694, 24.113], [4.348, 6.91, 20.017], [6.166, 1.699, 25.636], [9.728, 1.787, 21.924], [4.445, 8.633, 22.004], [4.736, 8.688, 24.11], [0.392, 1.815, 20.075], [5.844, 10.443, 23.826], [4.518, 3.846, 14.526], [2.069, 3.44, 25.212], [5.851, 6.939, 23.812], [4.468, 5.244, 22.02], [0.254, 5.425, 16.307], [6.811, 5.984, 18.28], [4.501, 3.636, 20.093], [8.367, 10.344, 16.652], [1.969, 8.727, 21.666], [3.28, 4.15, 17.292], [8.618, 2.612, 17.233], [5.472, 1.052, 14.346], [1.7, 3.454, 19.856], [0.144, 10.268, 20.502], [0.9, 7.046, 15.797], [3.776, 1.697, 18.614], [5.437, 2.511, 13.516], [2.575, 2.343, 17.57], [1.911, 8.737, 16.115], [0.981, 4.234, 15.346], [4.804, 2.259, 11.755], [1.013, 8.843, 19.736], [0.568, 9.105, 13.198], [2.767, 10.443, 12.539], [2.809, 8.575, 14.45], [6.215, 3.935, 16.925], [4.731, 4.556, 16.226], [0.962, 1.656, 18.102], [4.774, 6.224, 16.104], [9.124, 8.258, 19.761], [8.06, 1.022, 17.811], [7.228, 5.07, 21.812], [7.973, 7.525, 18.476], [2.456, 9.821, 19.512], [1.11, 10.206, 15.937], [8.813, 7.656, 17.032]]}, "structure_after_r2SCAN": {"cell_angstrom": [10.5, 10.5, 31.0], "elements": "Si Si Si O Si O Si O O O O Si Si Si Si O O Si O Si Si O O Si O Si O O Si O O Si O Si O Si Si O Si Si Si O O O O O O O O Si O O O O Si O O O O O O O O O O O O O O O O O O Hf Hf O O O O O O O O O Hf O O O O O O O O Hf O O O Hf O Hf O O Hf O Hf Hf Hf O O O Hf O O Hf Hf O O Hf O O Hf Hf O O O Hf Hf O O Hf Hf O Hf O O O O Hf Hf O O Hf O O Mo O O O O O O O O O O O Mo Mo Mo O O Mo O O O O Mo O O O Mo O Mo O O O", "tags": "10111100011101110101110110100110100001000111000001010100100100000101011121111211211122212221211122121122112222222211222211212111121121211212122111111111111111111111111111111111", "positions_angstrom": [[2.942, 6.482, 11.548], [4.583, 10.281, 6.274], [5.734, 5.931, 11.19], [8.945, 10.097, 12.17], [9.878, 8.775, 12.204], [8.32, 3.814, 10.225], [7.96, 3.932, 8.66], [3.571, 0.845, 5.516], [2.392, 4.998, 7.778], [7.071, 2.84, 13.469], [5.855, 6.828, 9.847], [8.526, 6.245, 11.959], [2.43, 1.911, 6.033], [2.156, 0.983, 11.489], [4.611, 3.229, 10.476], [2.99, 0.895, 10.089], [4.439, 0.126, 7.877], [1.865, 3.842, 11.403], [9.932, 1.533, 7.533], [9.447, 3.672, 11.359], [9.568, 0.835, 11.348], [4.439, 6.23, 12.082], [4.771, 2.489, 9.055], [2.184, 9.057, 13.151], [5.678, 4.388, 10.714], [3.667, 1.329, 8.679], [3.042, 6.518, 9.929], [2.744, 3.464, 5.605], [8.448, 7.494, 6.831], [9.105, 7.49, 12.786], [0.643, 0.589, 11.112], [3.612, 7.319, 6.561], [1.986, 5.287, 12.138], [7.721, 10.218, 6.093], [0.664, 5.128, 5.912], [2.115, 6.365, 8.61], [6.062, 6.389, 8.3], [9.323, 2.241, 12.086], [2.249, 4.91, 6.154], [8.604, 1.15, 8.386], [9.87, 1.815, 5.929], [3.111, 3.83, 10.377], [10.333, 8.451, 10.649], [8.755, 6.482, 10.354], [9.361, 3.34, 5.591], [0.924, 1.578, 5.464], [7.606, 2.42, 8.201], [9.434, 7.773, 8.109], [8.337, 8.736, 5.791], [9.909, 7.306, 9.57], [4.711, 6.505, 7.44], [1.314, 7.15, 20.351], [7.852, 10.403, 7.705], [3.197, 9.203, 17.298], [9.651, 4.77, 6.335], [9.295, 4.494, 7.908], [0.644, 6.339, 9.246], [6.132, 10.405, 5.748], [3.072, 6.178, 5.505], [9.26, 4.88, 12.414], [4.128, 8.732, 5.975], [7.008, 7.414, 7.525], [8.808, 6.131, 6.001], [6.715, 4.896, 8.289], [2.352, 7.602, 7.571], [2.08, 2.453, 12.22], [8.712, 0.802, 5.349], [2.494, 7.902, 12.085], [2.51, 1.845, 7.66], [8.871, 0.837, 9.909], [6.952, 6.142, 12.203], [0.424, 3.762, 10.686], [8.57, 1.88, 25.832], [3.178, 10.581, 21.764], [8.676, 10.578, 21.72], [4.411, 1.94, 22.207], [2.993, 1.688, 16.3], [8.54, 3.631, 23.877], [0.796, 8.729, 18.265], [6.676, 8.925, 18.696], [0.886, 8.866, 25.905], [9.028, 5.999, 19.659], [4.745, 10.675, 20.442], [1.953, 5.332, 21.919], [4.695, 5.368, 24.362], [8.574, 8.872, 25.841], [8.538, 10.62, 23.885], [9.541, 8.787, 22.355], [5.815, 3.622, 24.065], [3.325, 1.873, 25.844], [8.543, 7.13, 23.876], [1.951, 1.704, 21.637], [0.57, 7.125, 24.076], [3.042, 3.576, 21.749], [9.156, 5.223, 16.72], [7.154, 1.881, 21.65], [3.326, 8.864, 25.832], [7.284, 7.122, 25.458], [6.301, 1.352, 18.54], [9.95, 5.376, 24.363], [9.797, 5.42, 22.135], [6.852, 7.272, 20.783], [7.279, 3.626, 25.458], [3.291, 7.102, 23.884], [5.746, 5.498, 20.675], [8.109, 4.536, 18.413], [9.95, 8.871, 24.374], [3.285, 10.625, 23.887], [3.286, 3.613, 23.878], [3.324, 5.359, 25.838], [9.951, 1.874, 24.37], [0.884, 1.874, 25.9], [0.881, 5.374, 25.896], [7.282, 10.624, 25.466], [5.562, 8.847, 20.454], [7.04, 9.661, 21.465], [0.563, 3.624, 24.079], [2.035, 10.62, 25.475], [6.135, 8.869, 25.889], [0.564, 10.621, 24.092], [8.271, 3.551, 21.728], [2.994, 7.115, 21.804], [6.129, 5.373, 25.887], [8.848, 0.976, 19.668], [8.571, 5.38, 25.828], [0.506, 5.256, 20.399], [5.566, 2.046, 20.377], [0.914, 5.365, 18.329], [6.953, 3.806, 19.954], [2.034, 7.116, 25.468], [8.585, 7.068, 21.742], [9.591, 3.612, 20.067], [4.694, 1.873, 24.367], [4.341, 7.086, 20.252], [6.132, 1.879, 25.891], [9.723, 1.982, 22.16], [4.439, 8.802, 22.242], [4.702, 8.868, 24.365], [0.381, 1.973, 20.292], [5.81, 10.623, 24.081], [4.643, 3.635, 14.676], [2.034, 3.62, 25.466], [5.816, 7.118, 24.067], [4.463, 5.441, 22.267], [0.416, 5.513, 16.648], [6.833, 6.131, 18.515], [4.496, 3.803, 20.366], [8.302, 10.488, 16.884], [1.944, 8.902, 21.911], [3.417, 4.219, 17.402], [8.586, 2.734, 17.481], [5.476, 0.825, 14.245], [1.669, 3.614, 20.156], [0.116, 10.438, 20.724], [1.01, 7.109, 16.018], [3.704, 1.894, 18.888], [5.47, 2.344, 13.538], [2.579, 2.461, 17.73], [1.862, 8.9, 16.31], [1.16, 4.212, 15.83], [4.792, 2.242, 11.775], [0.999, 8.992, 19.983], [0.573, 9.11, 13.218], [2.764, 10.451, 12.565], [2.738, 8.742, 14.624], [6.322, 4.072, 17.087], [4.837, 4.542, 16.29], [0.953, 1.858, 18.306], [4.868, 6.189, 15.991], [9.17, 8.39, 19.982], [8.009, 1.158, 18.057], [7.22, 5.255, 22.056], [7.987, 7.679, 18.718], [2.429, 9.996, 19.761], [0.966, 10.305, 16.108], [8.834, 7.793, 17.277]]}, "run_times": ["melt and quench of 2 cells with the learned potential PET-MAD, 64 runs (176 atoms): 2,245 to 7,920 s each on 4 vCPUs (AMD EPYC, Intel Xeon).", "r²SCAN relaxation, 128 runs (176 atoms): 134 to 1,519 s each on 16 vCPUs (AMD EPYC, Intel Xeon).", "HSE06 single point, 4 runs (176 atoms): 613 to 1,022 s each on 16 vCPUs (AMD EPYC, Intel Xeon)."]}